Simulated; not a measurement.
{"formula": "C30H34Co2N4O8", "space_group": "P-1", "property": "refractive index and optical absorption", "method": {"name": "r²SCAN+rVV10 by independent particles, moved to HSE06's gap, without excitons, local fields, phonons or spin–orbit coupling", "program": "dft", "known_error": "We have no test on magnets, and in our tests on 54 other crystals with direct gaps over 1.2 eV, it missed the refractive index measured below the gap by 3% on average."}, "notes": ["The onsets share the error of HSE06's gap. In our tests on 44 magnetic insulators of 3d metals, HSE06 missed the measured gap, mostly an edge of absorption, by 0.7 eV on average, and was usually too wide.", "The remaining notes are on the crystal's structure and ground state.", "Without a U, the gap in r²SCAN+rVV10 of a compound with moments on an open d shell can be several times too narrow.", "r²SCAN+rVV10 can choose the wrong magnetic order, or give one to a crystal that really has none."], "caution": "Some of these results are doubtful; see the notes after them.", "values": {"refractive_index_at_long_wavelengths": 1.69, "electronic_permittivity": 2.84, "refractive_index_at_589_nm": 1.71, "refractive_index_at_589_nm_by_polarisation": {"at 40° from b": 1.61, "at 27° from a": 1.72, "at 44° from c": 1.8}, "birefringence_at_long_wavelengths": 0.17, "birefringence_at_589_nm": 0.187, "abbe_number": 35, "onset_of_direct_absorption_at_1_per_μm_eV": 3.76, "onset_above_band_gap_eV": 0.04, "onset_of_direct_absorption_at_10_per_μm_eV": 4.78, "direct_absorption_at_589_nm_per_μm": 0, "efficiency_of_an_ideal_solar_cell_0.5_μm_thick_by_direct_absorption_percent": 0.3}, "structure": {"cell": {"a": 8.343, "b": 8.37, "c": 10.159, "alpha": 85, "beta": 79, "gamma": 82.57}, "sites": [["N", "2i", 0.2024, 0.3648, 0.1154], ["N", "2i", 0.2374, 0.6351, 0.7624], ["H", "2i", 0.0346, 0.845, 0.4899], ["H", "2i", 0.0557, 0.3175, 0.5501], ["H", "2i", 0.0575, 0.5299, 0.6999], ["H", "2i", 0.0951, 0.1724, 0.9616], ["H", "2i", 0.0864, -0.0279, 0.6766], ["H", "2i", 0.1161, 0.6913, 0.2183], ["H", "2i", 0.1479, 0.134, 0.7463], ["H", "2i", 0.1969, 0.8787, 0.0135], ["H", "2i", 0.2033, 0.8557, 0.2554], ["H", "2i", 0.2306, 0.4369, 0.1805], ["H", "2i", 0.2847, 0.0316, 0.4608], ["H", "2i", 0.2779, 0.3537, 0.9072], ["H", "2i", 0.382, -0.0136, 0.6], ["H", "2i", 0.4055, 0.7486, 0.8334], ["H", "2i", 0.3625, 0.1119, 0.2158], ["H", "2i", 0.4214, 0.4079, -0.0052], ["H", "2i", 0.4796, 0.1612, 0.7871], ["Co", "2i", 0.4301, 0.5371, 0.6257], ["C", "2i", -0.0019, 0.7925, 0.4068], ["C", "2i", 0.002, 0.228, 0.0388], ["C", "2i", 0.0455, 0.3291, 0.1268], ["C", "2i", 0.0817, 0.6069, 0.7729], ["C", "2i", 0.1297, 0.0911, 0.6521], ["C", "2i", 0.1602, 0.8009, 0.9475], ["C", "2i", 0.1487, 0.7471, 0.3016], ["C", "2i", 0.2776, 0.7297, 0.8479], ["C", "2i", 0.2945, 0.0753, 0.5571], ["C", "2i", 0.284, 0.6385, 0.3547], ["C", "2i", 0.3278, 0.326, 0], ["C", "2i", 0.3691, 0.2328, 0.5308], ["C", "2i", 0.4109, 0.1544, 0.0014], ["C", "2i", 0.4213, 0.062, 0.121], ["C", "2i", 0.4895, 0.0902, 0.8804], ["O", "2i", 0.2861, 0.6339, 0.4781], ["O", "2i", 0.3423, 0.3271, 0.6256], ["O", "2i", 0.392, 0.5598, 0.2703], ["O", "2i", 0.456, 0.2618, 0.4174]], "relaxed_in": "r²SCAN+rVV10", "starting_structure": "a measured one from the Crystallography Open Database"}, "ground_state": {"method": "r²SCAN+rVV10", "program": "dft", "energy_above_hull_meV_per_atom": 143, "magnetic_order": "ferromagnetic", "kind_of_order_is_decided_in_this_method": false}, "notes_on_the_results": {"notes": ["Every transition is moved up by 2.13 eV, which makes the least direct gap 3.73 eV, as in HSE06. That is also its band gap, to within 0.02 eV.", "The transition across r²SCAN+rVV10's least direct gap, at Γ, is forbidden or nearly so: its Kane energy 2|p|²/m is under 0.01 eV. The first transition at that point whose mean Kane energy is 1 eV or more lies 2.53 eV higher.", "Some polarisation reaches 1 per μm at 3.74 eV, and each has done so by 4.78 eV. But they don't all reach it at once until 5.47 eV.", "Up to 11 eV, the mean ε₂, smoothed by 0.1 eV, has 7 peaks, of which the lowest in energy and the most prominent are 0.27 at 3.8 eV, 1.1 at 5.6 eV, 2.8 at 6.5 eV and 2.6 at 7.4 eV.", "The mean indices, the absorption, its onsets and the efficiency are from n and k averaged over the three principal polarisations, whose permittivities are the eigenvalues of the complex tensor. The electronic permittivity is the mean of those eigenvalues in the static limit, and so needn't be the mean index squared.", "The shift exceeds the gap that it corrects, so the strength of the absorption near the edge is uncertain. Where that absorption is strong, the index is uncertain too, even at long wavelengths. In a magnet one shift for all transitions is crude, and those within an ion's own shell, which colour many such crystals, are missing. Local fields would lower the index and the absorption most for light polarised perpendicular to its layers. In our tests on four layered semiconductors, that index less the one within the layers was 0.2 to 0.6 too high, so a large birefringence may be half the real one, and a small one many times too small or of the wrong sign.", "The remaining notes are on the crystal's structure and ground state.", "The magnetic order is undecided, since the lowest states are too close to rank with confidence."]}, "run_times": {"this_property": ["HSE06 single point with band energies (78 atoms, 12 k-points, bands at 6 k-points, spin-polarised): 89 s on 32 vCPUs (AMD EPYC).", "r²SCAN+rVV10 single point with independent-particle optics (78 atoms, 72 k-points, 36-point k-mesh for the optics, 317 bands, k·p interpolation between the k-points, spin-polarised): 3.5 min on 16 vCPUs (AMD EPYC).", "r²SCAN+rVV10 single point with independent-particle optics (78 atoms, 72 k-points, 1 k-point for the optics, 108 empty bands, spin-polarised): 4.2 min on 16 vCPUs (AMD EPYC).", "Together these used 2.9 vCPU-hours."]}}